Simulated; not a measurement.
{"material": "HfO2 with Yb on 6.25% of the cation sites and compensating vacancies on 1.56% of the O sites, stress-free", "wanted": "its permittivity, stiffness and piezoelectric constants", "series": ["HfO2 with 2 X on cation sites and 1 anion vacancy, in a cell of 32 formula units, stress-free: the element X changes", "Fluorite oxides with 2 Yb on cation sites and 1 anion vacancy, in a cell of 32 formula units, stress-free: the host changes", "HfO2 with 2n Yb on cation sites and n anion vacancies, in a cell of 32 formula units, stress-free: the number n changes"], "method": "Plane-wave PAW DFT in our DFT code, at 0 K, in a neutral periodic cell of 32 formula units, Hf30Yb2O63, with a smooth cutoff centred at 570 eV (510 in HSE06). Structures were searched with the learned potential PET-MAD, and relaxed on the forces of r²SCAN+rVV10. The cations are in one fixed quasi-random arrangement. Vacancies and guest anions are on the lowest sites that a search of each stress-free phase found. The search for the tetragonal phase leans against forms in which Hf and Zr lose their eighth bond, so such a form can lie lower. The cell's edges are relaxed and its angles held, but for the monoclinic one. The 4f shell of Yb is held in the core. Values in r²SCAN, PBEsol, LDA and HSE06 are each relaxed again in that functional, on its own lattice. Gaps are between the last filled and the first empty level on four k-points that include Γ, after a search for lower electronic states. Optical permittivities and Born charges are by perturbation theory, on k-points that our DFT code refines. The ions' harmonic response, the stiffness and the Berry phases are by finite differences on the k-point (¼, ¼, ¼), and in HSE06 on those four points.", "definitions": "Permittivities are relative and at fixed strain, stiffnesses are at fixed field, and piezoelectric constants are the proper ones. All are those of one domain, with no part from moving walls, hopping defects or a change of phase. Axes 1, 2 and 3 are x, y and z, which lie along or near each cell's a, b and c. In the polar phase a is the long axis, and c points along the polarisation as counted from the fluorite structure. The tetragonal phase has a cell like the fluorite's, and its fourfold axis is that of its largest shift, which is usually a. d33f is along c, with the plane across it clamped. A mean is a third of the trace. The effective polar frequency is that at which one vibration with all the Born charges' strength would give the ions' part of the permittivity. The shifts are means along axis 3, for a field or a strain along it, and linearity is tested only there. Coordinations are Hoppe's effective ones.", "known_errors": ["Mean errors of r²SCAN+rVV10 against measurements at room temperature, with marks that were set beforehand: monoclinic and polar fluorites' static permittivity, 17% on 4 values (mark 25%); bulk yttria-stabilised zirconia's static permittivity, 21% on 4 values (mark 20%) and 44% on 1 change with doping, which misses; doped tetragonal and cubic films' static permittivity, 41% on 6 values (mark 25%), which misses; yttria-stabilised zirconia's optical permittivity, 9% on 1 value (mark 10%).", "For HfO2 and its alloys alone, the sizes were off by these amounts: static permittivity −31 to +145% (8 values).", "For ZrO2 and its alloys alone, the sizes were off by these amounts: static permittivity −11 to +27% (6 values); optical permittivity +9% (1 value).", "Laboratories differ by up to about half on these permittivities. Stiffnesses, piezoelectric constants, strained films and uncompensated vacancies weren't checked against measurements.", "Against denser k-meshes, in one or two doped cells, the semilocal permittivities, stiffnesses and e33 moved by 0.2% at most, and the shears' e by under 2%, but the one k-point splits tetragonal HfO2's two equal principal values by up to 6%.", "In 16 polar cells VASP, along our DFT code's patterns of shifts, differed on average by 2.9% in the ions' part of ε33, 3.7% in e33 and 0.6% in C33.", "In 3 doped hafnias, the standard deviation between two or three quasi-random arrangements was 0 to 2% in the monoclinic phase's mean static permittivity, 1 to 5% in the polar one's, 18 to 39% in the tetragonal one's and 7 to 43% in e33.", "In 5 doped zirconias, the standard deviation between two or three quasi-random arrangements was 0 to 1% in the monoclinic phase's mean static permittivity, 1 to 10% in the polar one's, 2 to 7% in the tetragonal one's and 3 to 32% in e33."], "doubts": ["Some of these results are doubtful; see the notes after them."], "phases": {"polar orthorhombic (Pca2₁)": {"mean_static_permittivity": {"r²SCAN+rVV10": 20.8, "r²SCAN": 21.5, "PBEsol": 22.1, "LDA": 21.0, "HSE06": 20.7}, "static_permittivity_11_22_33": {"r²SCAN+rVV10": [18.5, 22.1, 21.7], "r²SCAN": [19.0, 23.0, 22.4], "PBEsol": [19.7, 23.9, 22.7], "LDA": [18.7, 22.7, 21.4], "HSE06": [18.3, 22.0, 21.9]}, "mean_optical_permittivity": {"r²SCAN+rVV10": 4.67, "r²SCAN": 4.64, "PBEsol": 5.07, "LDA": 5.09, "HSE06": 4.36}, "e33_C_per_m2": {"r²SCAN+rVV10": -1.3, "r²SCAN": -1.17, "PBEsol": -1.23, "LDA": -1.36, "HSE06": -1.17}, "e31_C_per_m2": {"r²SCAN+rVV10": -1.32, "r²SCAN": -1.57, "PBEsol": -1.29, "LDA": -1.02, "HSE06": -1.59}, "e32_C_per_m2": {"r²SCAN+rVV10": -1.36, "r²SCAN": -1.36, "PBEsol": -1.31, "LDA": -1.28, "HSE06": -1.31}, "e15_C_per_m2": {"r²SCAN+rVV10": -0.18, "r²SCAN": -0.24, "PBEsol": -0.18, "LDA": -0.11, "HSE06": -0.25}, "e24_C_per_m2": {"r²SCAN+rVV10": 0.61, "r²SCAN": 0.6, "PBEsol": 0.65, "LDA": 0.68, "HSE06": 0.52}, "d33_pm_per_V": {"r²SCAN+rVV10": -2.0, "r²SCAN": -1.5, "PBEsol": -1.9, "LDA": -2.5, "HSE06": -1.5}, "d31_pm_per_V": {"r²SCAN+rVV10": -1.9, "r²SCAN": -3.1, "PBEsol": -2.1, "LDA": -0.9, "HSE06": -3.3}, "d32_pm_per_V": {"r²SCAN+rVV10": -2.0, "r²SCAN": -1.8, "PBEsol": -2.0, "LDA": -2.0, "HSE06": -1.6}, "d15_pm_per_V": {"r²SCAN+rVV10": -2.0, "r²SCAN": -3.0, "PBEsol": -2.2, "LDA": -1.2, "HSE06": -3.2}, "d24_pm_per_V": {"r²SCAN+rVV10": 6.6, "r²SCAN": 6.6, "PBEsol": 7.6, "LDA": 7.6, "HSE06": 5.6}, "d33f_pm_per_V": {"r²SCAN+rVV10": -3.27, "r²SCAN": -2.93, "PBEsol": -3.23, "LDA": -3.45, "HSE06": -2.89}, "C11_C22_C33_GPa": {"r²SCAN+rVV10": [393, 401, 397], "r²SCAN": [371, 399, 399], "PBEsol": [375, 383, 380], "LDA": [411, 402, 395], "HSE06": [364, 405, 404]}, "C23_C13_C12_GPa": {"r²SCAN+rVV10": [132, 120, 155], "r²SCAN": [130, 111, 145], "PBEsol": [129, 119, 150], "LDA": [138, 135, 169], "HSE06": [131, 107, 142]}, "C44_C55_C66_GPa": {"r²SCAN+rVV10": [92, 88, 127], "r²SCAN": [90, 82, 122], "PBEsol": [85, 82, 119], "LDA": [90, 91, 129], "HSE06": [92, 81, 121]}, "Hill_bulk_and_shear_moduli_GPa": {"r²SCAN+rVV10": [223, 112], "r²SCAN": [215, 109], "PBEsol": [215, 105], "LDA": [232, 111], "HSE06": [214, 109]}, "gap_eV": {"r²SCAN+rVV10": 3.82, "r²SCAN": 3.91, "PBEsol": 3.42, "LDA": 3.38, "HSE06": 5.02}, "lattice_constants_A": {"r²SCAN+rVV10": [5.24, 5.03, 5.069], "r²SCAN": [5.256, 5.042, 5.084], "PBEsol": [5.237, 5.03, 5.067], "LDA": [5.19, 4.989, 5.022], "HSE06": [5.255, 5.047, 5.087]}, "what_explains_them_in_r²SCAN+rVV10": {"volume_per_cation_site_A3": 33.4, "density_g_per_cm3": 10.424, "by_element": {"Yb": {"coordination": 6.3, "bond_A": 2.226, "bader_charge_e": 2.2, "mean_born_charge_e": 3.86, "shift_against_O_pm_per_MV_per_cm": 0.87, "shift_against_O_pm_per_percent_of_strain": -1.51}, "Hf": {"coordination": 6.7, "bond_A": 2.129, "bader_charge_e": 2.73, "mean_born_charge_e": 5.17, "shift_against_O_pm_per_MV_per_cm": 0.7, "shift_against_O_pm_per_percent_of_strain": -0.95}, "O": {"coordination": 3.4, "bond_A": 2.132, "bader_charge_e": -1.37, "mean_born_charge_e": -2.58}}, "largest_shear_stress_that_the_held_shape_leaves_GPa": 0.6, "anions'_mean_polar_shift_A": 0.273, "vacancies'_and_guest_anions'_sites": [{"what": "anion vacancy", "bonded_sites": ["Hf", "Hf", "Yb"], "nearest_dopant_A": 2.0}], "effective_polar_frequency_per_cm": 307, "ions'_part_of_the_permittivity_33": {"linear": 17.1, "between fields of ±1 MV/cm": 17.1}, "with_the_ions_clamped": {"e33_C_per_m2": 0.58, "C33_GPa": 445}, "ions'_part_of_e33_C_per_m2": {"linear": -1.88, "between strains of ±0.5%": -1.88}}}, "tetragonal (P4₂/nmc)": {"mean_static_permittivity": {"r²SCAN+rVV10": 56.6, "r²SCAN": 38.0, "PBEsol": 59.3, "LDA": 42.5, "HSE06": 35.4}, "static_permittivity's_principal_values": {"r²SCAN+rVV10": [19.5, 72.1, 78.3], "r²SCAN": [20.2, 38.8, 55.1], "PBEsol": [20.9, 75.8, 81.1], "LDA": [21.0, 51.0, 55.5], "HSE06": [20.3, 37.3, 48.6]}, "mean_optical_permittivity": {"r²SCAN+rVV10": 4.72, "r²SCAN": 4.66, "PBEsol": 5.13, "LDA": 5.17, "HSE06": 4.39}, "Hill_bulk_and_shear_moduli_GPa": {"r²SCAN+rVV10": [205, 67]}, "gap_eV": {"r²SCAN+rVV10": 4.91, "r²SCAN": 4.94, "PBEsol": 4.35, "LDA": 4.27, "HSE06": 6.03}, "lattice_constants_A": {"r²SCAN+rVV10": [5.15, 5.061, 5.066], "r²SCAN": [5.182, 5.097, 5.076], "PBEsol": [5.142, 5.058, 5.065], "LDA": [5.08, 5.016, 5.023], "HSE06": [5.175, 5.098, 5.077]}, "share_of_Hf_and_Zr_with_eight_bonds_of_those_that_vacancies_allow": {"r²SCAN+rVV10": 0.99, "r²SCAN": 0.53, "PBEsol": 0.99, "LDA": 0.99, "HSE06": 0.53}, "what_explains_them_in_r²SCAN+rVV10": {"volume_per_cation_site_A3": 33.01, "density_g_per_cm3": 10.547, "by_element": {"Yb": {"coordination": 7.6, "bond_A": 2.29, "bader_charge_e": 2.24, "mean_born_charge_e": 3.93, "shift_against_O_pm_per_MV_per_cm": 3.23}, "Hf": {"coordination": 6.7, "bond_A": 2.142, "bader_charge_e": 2.74, "mean_born_charge_e": 5.25, "shift_against_O_pm_per_MV_per_cm": 3.48}, "O": {"coordination": 3.4, "bond_A": 2.149, "bader_charge_e": -1.37, "mean_born_charge_e": -2.63}}, "largest_shear_stress_that_the_held_shape_leaves_GPa": 0.6, "anions'_mean_tetragonal_shift_along_a_b_c_A": [0.22, 0.01, 0.05], "vacancies'_and_guest_anions'_sites": [{"what": "anion vacancy", "bonded_sites": ["Hf", "Hf", "Hf", "Hf"], "nearest_dopant_A": 4.0}], "effective_polar_frequency_per_cm": 172, "ions'_part_of_the_permittivity_33": {"linear": 73.1, "between fields of ±1 MV/cm": 86.0}}}, "monoclinic (P2₁/c)": {"mean_static_permittivity": {"r²SCAN+rVV10": 17.0, "r²SCAN": 17.4, "PBEsol": 17.9, "LDA": 17.1, "HSE06": 16.7}, "static_permittivity's_principal_values": {"r²SCAN+rVV10": [14.2, 17.7, 19.1], "r²SCAN": [14.6, 18.1, 19.5], "PBEsol": [14.9, 18.6, 20.3], "LDA": [14.2, 17.8, 19.4], "HSE06": [14.3, 17.3, 18.6]}, "mean_optical_permittivity": {"r²SCAN+rVV10": 4.52, "r²SCAN": 4.49, "PBEsol": 4.88, "LDA": 4.92, "HSE06": 4.21}, "Hill_bulk_and_shear_moduli_GPa": {"r²SCAN+rVV10": [191, 100]}, "gap_eV": {"r²SCAN+rVV10": 4.0, "r²SCAN": 4.08, "PBEsol": 3.59, "LDA": 3.53, "HSE06": 5.19}, "lattice_constants_A": {"r²SCAN+rVV10": [5.273, 5.109, 5.194], "r²SCAN": [5.304, 5.132, 5.193], "PBEsol": [5.282, 5.114, 5.188], "LDA": [5.228, 5.067, 5.151], "HSE06": [5.312, 5.144, 5.189]}, "what_explains_them_in_r²SCAN+rVV10": {"angles_deg": [90.0, 90.0, 99.2], "volume_per_cation_site_A3": 34.53, "density_g_per_cm3": 10.083, "by_element": {"Yb": {"coordination": 6.3, "bond_A": 2.21, "bader_charge_e": 2.19, "mean_born_charge_e": 3.81, "shift_against_O_pm_per_MV_per_cm": 0.44}, "Hf": {"coordination": 6.7, "bond_A": 2.125, "bader_charge_e": 2.72, "mean_born_charge_e": 5.1, "shift_against_O_pm_per_MV_per_cm": 0.5}, "O": {"coordination": 3.4, "bond_A": 2.129, "bader_charge_e": -1.36, "mean_born_charge_e": -2.55}}, "largest_shear_stress_that_the_held_shape_leaves_GPa": 0.4, "vacancies'_and_guest_anions'_sites": [{"what": "anion vacancy", "bonded_sites": ["Hf", "Hf", "Yb"], "nearest_dopant_A": 2.1}], "effective_polar_frequency_per_cm": 343, "ions'_part_of_the_permittivity_33": {"linear": 13.1, "between fields of ±1 MV/cm": 13.1}}}}, "changes": {"from": "HfO2, stress-free", "the polar phase's mean static permittivity": {"r²SCAN+rVV10": -0.1, "r²SCAN": -0.1, "PBEsol": -0.2, "LDA": -0.1, "HSE06": -0.1, "methods_agree_on_the_sign": "too close to tell"}, "the polar phase's e33, in C/m²": {"r²SCAN+rVV10": 0.1, "r²SCAN": 0.1, "PBEsol": 0.11, "LDA": 0.11, "HSE06": 0.13, "methods_agree_on_the_sign": "yes"}, "the polar phase's d33 with its plane clamped, in pm/V": {"r²SCAN+rVV10": 0.15, "r²SCAN": 0.17, "PBEsol": 0.19, "LDA": 0.19, "HSE06": 0.22, "methods_agree_on_the_sign": "yes"}, "the tetragonal phase's mean static permittivity": {"r²SCAN+rVV10": -23.0, "r²SCAN": -84.1, "PBEsol": -26.1, "LDA": -13.7, "HSE06": -45.9, "methods_agree_on_the_sign": "yes"}, "the monoclinic phase's mean static permittivity": {"r²SCAN+rVV10": -0.3, "r²SCAN": -0.2, "PBEsol": -0.3, "LDA": -0.4, "HSE06": -0.3, "methods_agree_on_the_sign": "too close to tell"}}, "r²SCAN+rVV10_structure_of_the_polar_phase": {"cell_A": [[10.481, 0.0, 0.0], [0.0, 10.059, 0.0], [0.0, 0.0, 10.137]], "fractional_positions": {"Yb": "0.9868 0.9946 0.9980; 0.7686 0.4822 0.7425", "Hf": "0.9840 0.9908 0.5018; 0.0170 0.7564 0.7506; 0.0185 0.7587 0.2499; 0.9833 0.4909 0.9995; 0.9843 0.4909 0.4973; 0.0165 0.2576 0.7506; 0.0174 0.2601 0.2497; 0.7664 0.9877 0.7474; 0.7684 0.9949 0.2540; 0.7405 0.7684 0.0181; 0.7352 0.7592 0.4983; 0.7666 0.4914 0.2504; 0.7344 0.2580 0.0015; 0.7337 0.2558 0.4977; 0.4835 0.9917 0.9973; 0.4826 0.9940 0.4969; 0.4986 0.7644 0.7412; 0.5148 0.7589 0.2489; 0.4860 0.4903 0.0031; 0.4862 0.4880 0.5032; 0.5165 0.2565 0.7511; 0.5160 0.2590 0.2496; 0.2606 0.9929 0.7499; 0.2662 0.9917 0.2482; 0.2335 0.7574 0.9998; 0.2317 0.7580 0.4982; 0.2679 0.4885 0.7508; 0.2680 0.4915 0.2518; 0.2328 0.2614 0.0035; 0.2333 0.2581 0.4997", "O": "0.8582 0.8475 0.8736; 0.8825 0.8512 0.6255; 0.8686 0.8557 0.3777; 0.8790 0.8522 0.1332; 0.9294 0.5944 0.8240; 0.8214 0.5910 0.5574; 0.9361 0.5880 0.3141; 0.8128 0.5887 0.0641; 0.8736 0.3442 0.8778; 0.8852 0.3504 0.6213; 0.8660 0.3555 0.3743; 0.8832 0.3589 0.1266; 0.9317 0.0854 0.8023; 0.8121 0.0836 0.5642; 0.9347 0.0914 0.3218; 0.8119 0.0939 0.0778; 0.6158 0.8615 0.8742; 0.6283 0.8920 0.6253; 0.6154 0.8930 0.3756; 0.6321 0.9014 0.1270; 0.5803 0.6486 0.5916; 0.6843 0.6625 0.3184; 0.5719 0.6593 0.0696; 0.6160 0.3924 0.8766; 0.6286 0.3835 0.6201; 0.6176 0.3963 0.3737; 0.6334 0.3938 0.1261; 0.6796 0.1504 0.8257; 0.5661 0.1558 0.5710; 0.6809 0.1606 0.3207; 0.5624 0.1615 0.0688; 0.3621 0.8566 0.8720; 0.3782 0.8579 0.6198; 0.3654 0.8549 0.3719; 0.3866 0.8557 0.1213; 0.4461 0.5912 0.8240; 0.3246 0.5951 0.5759; 0.4357 0.5920 0.3254; 0.3203 0.5914 0.0731; 0.3683 0.3555 0.8757; 0.3832 0.3543 0.6260; 0.3686 0.3561 0.3771; 0.3824 0.3554 0.1270; 0.4344 0.0843 0.8161; 0.3152 0.0904 0.5694; 0.4339 0.0901 0.3190; 0.3176 0.0884 0.0668; 0.1195 0.8878 0.8699; 0.1320 0.8944 0.6227; 0.1166 0.8953 0.3751; 0.1390 0.8890 0.1279; 0.1865 0.6556 0.8197; 0.0696 0.6578 0.5705; 0.1840 0.6587 0.3218; 0.0654 0.6613 0.0682; 0.1191 0.3959 0.8758; 0.1352 0.3952 0.6261; 0.1186 0.3946 0.3753; 0.1345 0.4020 0.1266; 0.1818 0.1591 0.8241; 0.0671 0.1605 0.5683; 0.1856 0.1608 0.3194; 0.0706 0.1706 0.0749"}}, "notes_on_the_results": {"doubts": ["In r²SCAN and HSE06 the tetragonal cell has distorted with the cell's own period, and only 53% of the Hf and Zr that could have eight bonds keep them. That can halve its permittivity. The other methods are in a less distorted form.", "The methods disagree widely on the tetragonal phase's mean static permittivity: from 35.4 to 59.3."]}, "run_times": ["one phase's search with PET-MAD, and its r²SCAN+rVV10 relaxations in our DFT code, 3 runs (95 atoms): 882 to 1,260 s each on 4 vCPUs (AMD EPYC).", "one phase's search with PET-MAD, and its r²SCAN+rVV10 relaxations in our DFT code, 3 runs (95 atoms): 1,069 to 1,470 s each on 8 vCPUs (AMD EPYC).", "r²SCAN+rVV10 relaxations and responses to fields and strains, for 3 phases, in our DFT code (95 atoms): 3,165 s on 16 vCPUs (AMD EPYC).", "the phases relaxed again in r²SCAN, in our DFT code, with steps from PET-MAD (95 atoms): 174 s on 8 vCPUs (AMD EPYC).", "r²SCAN relaxations and responses to fields and strains, for 3 phases, in our DFT code (95 atoms): 2,094 s on 16 vCPUs (AMD EPYC).", "the phases relaxed again in PBEsol, in our DFT code, with steps from PET-MAD (95 atoms): 98 s on 8 vCPUs (AMD EPYC).", "PBEsol relaxations and responses to fields and strains, for 3 phases, in our DFT code (95 atoms): 1,277 s on 16 vCPUs (AMD EPYC).", "the phases relaxed again in LDA, in our DFT code, with steps from PET-MAD (95 atoms): 138 s on 8 vCPUs (AMD EPYC).", "LDA relaxations and responses to fields and strains, for 3 phases, in our DFT code (95 atoms): 1,156 s on 16 vCPUs (AMD EPYC).", "HSE06 relaxations and responses to fields and strains, for 3 phases, in our DFT code (95 atoms): 510 s on one H200."]}